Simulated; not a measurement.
{"formula": "Bi2MnGeS6", "space_group": "R3", "property": "magnetic ordering temperature, exchange couplings and magnons", "method": {"name": "r²SCAN linear response, with a classical Monte Carlo", "program": "The DFT code and UppASD 6.0.2", "known_error": "On insulators it came within a fifth of the measured ordering temperature for 10 of 16 in our first test, but within a quarter for only 3 of 11 in a second, where it gave 0.5 to 5 times the measured one."}, "notes": ["The spins are turned slightly, with all the electrons free to relax, and the energy is mapped on E = −Σ J e·e over pairs of unit vectors, so a positive J favours parallel spins.", "The magnons are from linear spin-wave theory without anisotropy.", "The response is on a k-mesh of 64 points, with 212 empty bands and a smearing of 0.05 eV.", "The Curie–Weiss temperature is much rougher than an ordering temperature, and can have the wrong sign where couplings compete.", "A coupling's neighbours are the number of such pairs that an atom of its first site has, on average.", "With the same couplings, quantum spins S would have mean-field and Curie–Weiss temperatures (S + 1)/S times as large as these classical ones.", "For Cr, Mn, Fe and Ni, r²SCAN's couplings are about 1.1 to 1.7 times too strong (judging by Alaei et al., arXiv:2504.15764). Classical spins order too low, which partly hides that in the temperature.", "The values leave out spin–orbit coupling.", "The remaining notes are on the crystal's structure and ground state.", "Without spin–orbit coupling, the gap in r²SCAN of a compound of Pb, Bi or Po can be far wider than the real one, as it is in PbTe and Bi₂Te₃.", "r²SCAN can choose the wrong magnetic order, or give one to a crystal that really has none."], "caution": "Some of these results are doubtful; see the notes after them.", "structure": {"cell": {"a": 6.749, "c": 17.117}, "sites": [["Bi", "3a", 0, 0, 0], ["Bi", "3a", 0, 0, 0.5018], ["Mn", "3a", 0, 0, 0.7111], ["Ge", "3a", 0, 0, 0.2063], ["S", "9b", -0.0224, 0.5865, 0.4454], ["S", "9b", 0.0785, 0.337, 0.2782]], "relaxed_in": "r²SCAN", "starting_structure": "a calculated one from the Alexandria database"}, "values": {"neel_temperature_K": 62, "mean_field_temperature_K": 122, "curie_weiss_temperature_K": -257, "model_keeps_the_order": true, "magnon_bandwidth_meV": 22, "fastest_magnon_speed_km_per_s": 16, "slowest_magnon_speed_km_per_s": 5.3, "mean_spins_with_what_they_induce_μB": {"Mn": 4.86}, "chief_couplings": [{"pair": "Mn–Mn", "distance_Å": 6.75, "neighbours": 6, "spins": "67% opposed", "J_meV": -5.41}, {"pair": "Mn–Mn", "distance_Å": 6.91, "neighbours": 6, "spins": "67% opposed", "J_meV": -6.84}, {"pair": "Mn–Mn", "distance_Å": 9.66, "neighbours": 6, "spins": "parallel", "J_meV": 1.72}]}, "ground_state": {"method": "r²SCAN", "program": "dft", "energy_above_hull_meV_per_atom": 123, "magnetic_order": "antiferromagnetic"}, "notes_on_the_results": {"notes": ["In this calculation it is an insulator.", "All of one atom's couplings add up to: Mn +30.3 meV. In such a sum each counts as positive where it favours this order. The model fades them out between 7 and 14 Å, and each sum is of the faded ones, though the chief couplings are given whole. Pairs that the crystal's symmetry relates have different couplings in this order, which no Heisenberg model on a rigid lattice would give. One cause may be that the order strains the cell, so that the pairs' lengths differ from those listed by up to 0.05 Å. The couplings are therefore averaged, and then add up to: Mn +31.6 meV. In the model, parallel spins lie 49 meV per spin above this order, with the structure held.", "In the model this order is stable against every small turn, so no spiral, canting or other order lies lower. That is for the averaged couplings. With those that were calculated, a small turn lowers this order's energy.", "Couplings that oppose this order cancel 44% of those that favour it. The Monte Carlo's figure is sensitive to errors in that share.", "In our tests this response put near neighbours' couplings up to about 4 meV too far in favour of the order that it started from. With couplings as weak as these, that can decide whether the order is stable, and raise its temperature and its magnons' energies and speeds.", "The remaining notes are on the crystal's structure and ground state.", "In its magnetic order, a distortion strains the crystal by up to 0.5% and shifts atoms by up to 0.01 Å, which is averaged out in the structure that is given."]}, "run_times": {"this_property": ["r²SCAN single point (20 atoms, 36 k-points, spin-polarised, light settings): 11 s on 16 vCPUs (AMD EPYC).", "r²SCAN single point with exchange couplings (20 atoms, 64 k-points, spin-polarised): 4.2 min on 32 vCPUs (AMD EPYC).", "UppASD, classical Heisenberg Monte Carlo temperature scan with the model's ground state and spin waves (2 spins and 54 couplings per cell, supercells of some thousands of spins): 28 s on 16 vCPUs (AMD EPYC).", "Together these used 2.4 vCPU-hours."]}}